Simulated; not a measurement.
{"formula": "C4H4CuN2O4Re", "space_group": "P2_1/c", "property": "effective masses", "method": {"name": "r²SCAN+rVV10 without spin–orbit coupling or phonons, as the bare bands' conductivity masses, averaged over each edge's carriers at 300 K", "program": "The DFT code and BoltzTraP2 26.3.1"}, "notes": ["A carrier's mass is the harmonic mean over directions.", "The distance to the next band is the least at one k-point, among the states within 0.1 eV of the edge.", "Spin–orbit coupling on its heavy atoms can change the masses markedly.", "Coordinates of k are in the reciprocal axes of the conventional cell.", "The remaining notes are on the crystal's structure and ground state.", "r²SCAN binds monovalent Cu in oxides too weakly against divalent Cu and the metal, by about 0.1 eV for each Cu atom in our test against measurement. So it makes Cu₂O unstable against CuO and Cu, though the real one is stable.", "r²SCAN+rVV10 puts Cu's and Ag's filled d levels too high, so such a compound's gap is typically 0.6 to 1.1 eV too narrow, and can close."], "caution": "Some of these results are doubtful; see the notes after them.", "values": {"electron_mass_mₑ": 2.4, "electron_masses_by_direction_mₑ": {"at 3° from the normal to the bc plane": 1.6, "at 3° from c": 2.9, "along b": 3.3}, "electron_mass_within_layers_mₑ": 2.0, "electron_density_of_states_mass_mₑ": 2.2, "effective_density_of_conduction_states_at_300_K_per_cm3": 8.4e+19, "conduction_bottom_at": "zone-boundary point k = (0.5, 0, 0)", "distance_to_the_next_conduction_band_eV": 0.0, "hole_mass_mₑ": 6.2, "hole_masses_by_direction_mₑ": {"at 15° from the normal to the bc plane": 2.7, "at 15° from c": 12, "along b": 49}, "hole_mass_within_layers_mₑ": 4.3, "hole_density_of_states_mass_mₑ": 7.6, "effective_density_of_valence_states_at_300_K_per_cm3": 5.2e+20, "valence_top_at": "zone-boundary point k = (0.5, 0, 0)", "distance_to_the_next_valence_band_eV": 0.0}, "structure": {"cell": {"a": 7.785, "b": 11.88, "c": 9.836, "beta": 125.77}, "sites": [["Cu", "4e", 0.0074, 0.0333, 0.1681], ["Re", "4e", 0.0859, 0.2488, 0.4516], ["C", "4e", 0.3484, 0.5753, 0.9563], ["C", "4e", 0.351, 0.0302, 0.8411], ["C", "4e", 0.4379, 0.5555, 0.5826], ["C", "4e", 0.4467, 0.0922, 0.4051], ["O", "4e", 0.0063, 0.6215, 0.527], ["O", "4e", 0.0627, 0.6378, 0.0584], ["O", "4e", 0.065, 0.2475, 0.7666], ["O", "4e", 0.3483, 0.2295, 0.6157], ["N", "4e", 0.2872, 0.5251, 0.4237], ["N", "4e", 0.2921, 0.0172, 0.3597], ["H", "4e", 0.2256, 0.6356, 0.923], ["H", "4e", 0.2307, 0.0538, 0.7125], ["H", "4e", 0.3879, 0.6008, 0.6494], ["H", "4e", 0.4048, 0.1669, 0.3288]], "relaxed_in": "r²SCAN+rVV10", "starting_structure": "a measured one from the Crystallography Open Database"}, "ground_state": {"method": "r²SCAN+rVV10", "program": "dft", "energy_above_hull_meV_per_atom": 218, "magnetic_order": "none"}, "notes_on_the_results": {"notes": ["The gap of these bands, 1.21 eV, is well under HSE06's with spin–orbit coupling, 2.28, so their edges may be other states than the real ones, or have other shapes.", "The remaining notes are on the crystal's structure and ground state.", "Its volume ends 6% smaller than in the measured structure from which it began. The calculation leaves out thermal and zero-point expansion."], "on_the_method": {"known_error": "We have no test on bands as narrow as its holes', whose masses depend strongly on the functional, and whose real carriers often hop as small polarons."}}, "run_times": {"this_property": ["r²SCAN+rVV10 single point with band energies, 5 runs (64 atoms, 12 k-points): from 27 s (bands at 32 k-points) to 1.9 min (bands at 320 k-points) on 16 vCPUs (AMD EPYC), summing to 7.0 min.", "BoltzTraP2, band interpolation and Boltzmann transport (64 atoms, 8 bands, 371 irreducible k-points): 4 s on 4 vCPUs (AMD EPYC).", "Together these used 1.9 vCPU-hours."]}}